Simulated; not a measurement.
{"series": "Permittivity and gap: rock-salt MgO with 2 Be for Mg in 16 formula units, with its cations in a quasi-random order, as a (hkl) film at +1% biaxial strain", "what_changes": "the film's plane", "about": "These values are gathered from the members' own records, and the series may have further members that aren't given here. A pair of members is compared in the methods that have both. The methods disagree on it if two put it in opposite orders, each by more than any stated margin, and it's otherwise too close to tell if one is within that margin. Signs are counted likewise. A percentage is null where the mean size is within the margin. Agreement between methods doesn't show that they're right.", "quantities": [{"quantity": "1000 over the static permittivity normal to the film", "methods_and_checks": ["DFT in VASP at 0 K, in small ordered cells, from structures that the learned potential PET-MAD proposed. Each functional has its own relaxations. Of the checks against measurements that bear on such cells, r²SCAN+rVV10 passed 2 and missed 2, as the members' records say. It missed the check of changes with doping and alloying. A doped cell is one arrangement in one shape of cell, either of which can decide the sign of a change. Measured films of about Mg₁₃Be₃O₁₆ have a permittivity of 18 (Lee and others), nearly twice MgO's, which this method misses: r²SCAN+rVV10 gives about 9.6, against MgO's 9.5."], "members": [{"member": "(001)", "note": "By formal charges, its ions' shifts give a polarisation in µC/cm² of 20 in r²SCAN+rVV10, 19.6 in PBEsol and 19.2 in the LDA.", "r²SCAN+rVV10": 113.3, "PBEsol": 106.5, "LDA": 111.3}, {"member": "(111)", "note": "By formal charges, its ions' shifts give a polarisation in µC/cm² of 20.4 in r²SCAN+rVV10, 20 in PBEsol and 19.6 in the LDA.", "r²SCAN+rVV10": 102.3, "PBEsol": 96.1, "LDA": 102.1}], "agreement": {"margin": 0.8, "all methods": {"on_each_member's_sign": {"agree": 2, "disagree": 0}, "on_each_pair's_order": {"agree": 1, "disagree": 0}}, "PBEsol against r²SCAN+rVV10": {"on_each_member's_sign": {"agree": 2, "disagree": 0}, "on_each_pair's_order": {"agree": 1, "disagree": 0}, "mean_difference": -6.5, "mean_absolute_difference_as_percent_of_the_mean_size": 6.0, "mean_absolute_difference_in_changes_between_members_as_percent_of_their_mean_size": 5.5}, "LDA against r²SCAN+rVV10": {"on_each_member's_sign": {"agree": 2, "disagree": 0}, "on_each_pair's_order": {"agree": 1, "disagree": 0}, "mean_difference": -1.1, "mean_absolute_difference_as_percent_of_the_mean_size": 1.0, "mean_absolute_difference_in_changes_between_members_as_percent_of_their_mean_size": 16.4}}}, {"quantity": "1000 over the mean static permittivity", "methods_and_checks": ["DFT in VASP at 0 K, in small ordered cells, from structures that the learned potential PET-MAD proposed. Each functional has its own relaxations. Of the checks against measurements that bear on such cells, r²SCAN+rVV10 passed 2 and missed 2, as the members' records say. It missed the check of changes with doping and alloying. A doped cell is one arrangement in one shape of cell, either of which can decide the sign of a change. Measured films of about Mg₁₃Be₃O₁₆ have a permittivity of 18 (Lee and others), nearly twice MgO's, which this method misses: r²SCAN+rVV10 gives about 9.6, against MgO's 9.5."], "members": [{"member": "(001)", "note": "By formal charges, its ions' shifts give a polarisation in µC/cm² of 20 in r²SCAN+rVV10, 19.6 in PBEsol and 19.2 in the LDA.", "r²SCAN+rVV10": 100.1, "PBEsol": 94.0, "LDA": 99.4}, {"member": "(111)", "note": "By formal charges, its ions' shifts give a polarisation in µC/cm² of 20.4 in r²SCAN+rVV10, 20 in PBEsol and 19.6 in the LDA.", "r²SCAN+rVV10": 100.3, "PBEsol": 94.1, "LDA": 99.7}], "agreement": {"margin": 0.8, "all methods": {"on_each_member's_sign": {"agree": 2, "disagree": 0}, "on_each_pair's_order": {"agree": 0, "disagree": 0, "too_close_to_tell": 1}}, "PBEsol against r²SCAN+rVV10": {"on_each_member's_sign": {"agree": 2, "disagree": 0}, "on_each_pair's_order": {"agree": 0, "disagree": 0, "too_close_to_tell": 1}, "mean_difference": -6.15, "mean_absolute_difference_as_percent_of_the_mean_size": 6.1, "mean_absolute_difference_in_changes_between_members_as_percent_of_their_mean_size": null}, "LDA against r²SCAN+rVV10": {"on_each_member's_sign": {"agree": 2, "disagree": 0}, "on_each_pair's_order": {"agree": 0, "disagree": 0, "too_close_to_tell": 1}, "mean_difference": -0.65, "mean_absolute_difference_as_percent_of_the_mean_size": 0.6, "mean_absolute_difference_in_changes_between_members_as_percent_of_their_mean_size": null}}}, {"quantity": "the permittivity between fields of ±1 MV/cm normal to the film", "methods_and_checks": ["DFT in VASP at 0 K, in small ordered cells, from structures that the learned potential PET-MAD proposed. Each functional has its own relaxations. For such cells it has no check against measurements. A doped cell is one arrangement in one shape of cell, either of which can decide the sign of a change."], "members": [{"member": "(001)", "r²SCAN+rVV10": 8.83, "PBEsol": 9.38, "LDA": 8.97}, {"member": "(111)", "r²SCAN+rVV10": 9.77, "PBEsol": 10.4, "LDA": 9.8}], "agreement": {"margin": 0.3, "all methods": {"on_each_member's_sign": {"agree": 2, "disagree": 0}, "on_each_pair's_order": {"agree": 1, "disagree": 0}}, "PBEsol against r²SCAN+rVV10": {"on_each_member's_sign": {"agree": 2, "disagree": 0}, "on_each_pair's_order": {"agree": 1, "disagree": 0}, "mean_difference": 0.59, "mean_absolute_difference_as_percent_of_the_mean_size": 6.3, "mean_absolute_difference_in_changes_between_members_as_percent_of_their_mean_size": 8.5}, "LDA against r²SCAN+rVV10": {"on_each_member's_sign": {"agree": 2, "disagree": 0}, "on_each_pair's_order": {"agree": 1, "disagree": 0}, "mean_difference": 0.085, "mean_absolute_difference_as_percent_of_the_mean_size": 0.9, "mean_absolute_difference_in_changes_between_members_as_percent_of_their_mean_size": 11.7}}}, {"quantity": "the gap, in eV", "methods_and_checks": ["DFT in VASP at 0 K, in small ordered cells, from structures that the learned potential PET-MAD proposed. Each functional has its own relaxations, but for the hybrids and any G₀W₀, which are on the r²SCAN+rVV10 structures. Of the checks against measurements that bear on such cells, HSE06 passed 1 and missed none, as the members' records say. A doped cell is one arrangement in one shape of cell, either of which can decide the sign of a change."], "members": [{"member": "(001)", "r²SCAN+rVV10": 5.38, "PBEsol": 4.35, "LDA": 4.72, "HSE06": 6.31, "dielectric-dependent hybrid": 7.7}, {"member": "(111)", "r²SCAN+rVV10": 5.33, "PBEsol": 4.3, "LDA": 4.67, "HSE06": 6.26, "dielectric-dependent hybrid": 7.65}], "agreement": {"margin": 0.02, "all methods": {"on_each_member's_sign": {"agree": 2, "disagree": 0}, "on_each_pair's_order": {"agree": 1, "disagree": 0}}, "PBEsol against r²SCAN+rVV10": {"on_each_member's_sign": {"agree": 2, "disagree": 0}, "on_each_pair's_order": {"agree": 1, "disagree": 0}, "mean_difference": -1.03, "mean_absolute_difference_as_percent_of_the_mean_size": 19.2, "mean_absolute_difference_in_changes_between_members_as_percent_of_their_mean_size": 0.0}, "LDA against r²SCAN+rVV10": {"on_each_member's_sign": {"agree": 2, "disagree": 0}, "on_each_pair's_order": {"agree": 1, "disagree": 0}, "mean_difference": -0.66, "mean_absolute_difference_as_percent_of_the_mean_size": 12.3, "mean_absolute_difference_in_changes_between_members_as_percent_of_their_mean_size": 0.0}, "HSE06 against r²SCAN+rVV10": {"on_each_member's_sign": {"agree": 2, "disagree": 0}, "on_each_pair's_order": {"agree": 1, "disagree": 0}, "mean_difference": 0.93, "mean_absolute_difference_as_percent_of_the_mean_size": 17.4, "mean_absolute_difference_in_changes_between_members_as_percent_of_their_mean_size": 0.0}, "dielectric-dependent hybrid against r²SCAN+rVV10": {"on_each_member's_sign": {"agree": 2, "disagree": 0}, "on_each_pair's_order": {"agree": 1, "disagree": 0}, "mean_difference": 2.32, "mean_absolute_difference_as_percent_of_the_mean_size": 43.3, "mean_absolute_difference_in_changes_between_members_as_percent_of_their_mean_size": 0.0}}}]}